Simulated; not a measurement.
{"formula": "Rb3Ho3US8", "space_group": "R-3m", "property": "magnetic ground state among collinear orders", "method": {"name": "r²SCAN+rVV10", "program": "our DFT code", "known_error": "On compounds of Ce, Yb and the actinides in our tests, it told rightly whether a magnet has a net moment or is an antiferromagnet in 29 of 41, and gave moments to 30 of 43 that have no magnetic order. Its competing phases and elements may have used any of our builds. Put on one zero, their energies agreed within 0.13 meV per atom in nine of ten, but about one magnetic run in fifty ended in another state."}, "notes": ["The moments are spins alone, and a site's is that within a sphere whose radius is about 0.4 of its atom's shortest bond.", "Ho is calculated as trivalent, with its 4f electrons held in the core, so their moment and levels are left out. Its PAW file is pslibrary's, regenerated with an added f projector that was set by agreement with VASP.", "A partly filled 5f shell has several states in r²SCAN, and a calculation can end in one that is up to 0.1 eV per atom above the lowest, with another gap and another ranking of the magnetic orders.", "The moments on uranium are the spins alone, without the orbital moment, which opposes the spin and is usually as large or larger. The real moments on uranium, and their order, may be quite different, or they may vanish.", "The fillings of the 5f orbitals in these states weren't compared, so some of the difference between them may not be a coupling of the spins.", "r²SCAN puts the filled 5f levels of uranium too high and the empty ones too low, so the real gap may be much wider than r²SCAN's."], "caution": "Some of these results are doubtful; see the notes after them.", "values": {"magnetic_order_without_4f_moments": "antiferromagnetic", "kind_of_order_is_decided_in_this_method": true, "net_moment_without_4f_moments_μB_per_formula_unit": 0.0, "site_moments_without_4f_moments_μB": {"U": [1.89, -1.89]}, "list_of_orders_from_another_structure_or_filling": [{"order": "the ground state's order (spins opposed in 2/3 of the U–U pairs at 7.98 Å and 2/3 at 8.98 Å)", "energy_meV_per_magnetic_atom": -75}, {"order": "spins opposed in 2/3 of the U–U pairs at 7.98 Å and 1/3 at 8.98 Å", "energy_meV_per_magnetic_atom": -75}, {"order": "spins opposed in none of the U–U pairs at 7.98 Å and all at 8.98 Å", "energy_meV_per_magnetic_atom": 0.0}, {"order": "parallel spins", "energy_meV_per_magnetic_atom": 0}]}, "structure": {"cell": {"a": 7.985, "c": 23.14}, "sites": [["Rb", "9d", 0.5, 0, 0.5], ["Ho", "9e", 0.5, 0, 0], ["U", "3a", 0, 0, 0], ["S", "6c", 0, 0, 0.2699], ["S", "18h", 0.1659, 0.8341, 0.0634]], "relaxed_in": "r²SCAN+rVV10", "starting_structure": "a calculated one from the Alexandria database"}, "ground_state": {"method": "r²SCAN+rVV10", "program": "our DFT code", "energy_above_hull_meV_per_atom": 9}, "notes_on_the_results": {"notes": ["By their coarse meshes of k-points, the list's energies can be several meV off.", "Spins are opposed in 2/3 of the U–U pairs at 7.99 Å and in 2/3 at 8.99 Å. The spins form alternating (012) layers, 5.9 Å apart. With its spins parallel, the net moment is 2.00 μB per formula unit, which counts the spin outside the spheres too.", "This is the lowest state found from seven collinear starts. The list's distances and energies, per U, are from rougher runs with fewer k-points, on the structure to which parallel spins first relaxed. With the two compared states relaxed and with the full k-points, this state lies 27 meV per U below parallel spins. The list leaves out the state without moments, which lies at +940. In the list, the states at 0.0 and 0 are metals.", "Parallel spins gain 48 meV per U on leaving the crystal's symmetry, under which the electrons share a degenerate level's orbitals equally. That comes from filling some of those orbitals rather than others, together with the distortion, and mostly from the filling if the atoms hardly move. The comparison of the orders allows for it.", "Spin–orbit coupling, which the search of orders leaves out, splits an f shell's levels by itself, so the real crystal may gain nothing by distorting.", "The list is from before parallel spins gained 48 meV per U, so its differences hold much of that gain, and aren't couplings of the spins.", "A further run with spin–orbit coupling gave no result, since in it the electrons did not reach self-consistency."]}}